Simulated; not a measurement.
{"formula": "AuInI4", "space_group": "I-4", "property": "spin–orbit splittings at the band edges", "method": {"name": "r²SCAN with spin–orbit coupling", "program": "dft", "known_error": "In our tests on 11 semiconductors with no atom heavier than tellurium, r²SCAN's split-off energies were typically 5% under the measured ones (in Carrier and Wei, arXiv:cond-mat/0403409), while its gaps are usually too narrow, and its spin splittings have had only one test against measurement (Sakano et al., arXiv:1205.3005)."}, "notes": ["The bands, and so the gap, were made self-consistent with spin–orbit coupling, with no atom moved.", "Coordinates of k are in the reciprocal axes of the conventional cell.", "The remaining notes are on the crystal's structure and ground state.", "In our tests on compounds of Rh, Ir, Pd, Pt or Au with oxygen or a halogen, the gap in r²SCAN+rVV10 was typically 30 to 50% narrower than HSE06's, which may itself be too wide.", "With spin–orbit coupling a gap in r²SCAN+rVV10 is usually too narrow, so it needn't be nearer the real one than the gap without."], "values": {"r²SCAN_gap_without_the_coupling_eV": 1.8, "r²SCAN_gap_with_the_coupling_eV": 1.55, "valence_top_at": "near k = (0.01, 0, 0)", "conduction_bottom_at": "near k = (0.01, 0, 0)", "valence_split_off_energy_eV": 0.51, "valence_spin_splitting_meV": 4, "valence_spin_splitting_coefficient_α_eV_Å": 0.16, "conduction_spin_splitting_meV": 5, "conduction_spin_splitting_coefficient_α_eV_Å": 0.19}, "structure": {"cell": {"a": 6.203, "c": 12.136}, "sites": [["Au", "2a", 0, 0, 0], ["In", "2c", 0, 0.5, 0.25], ["I", "8g", 0.2762, 0.2574, 0.1236]], "relaxed_in": "r²SCAN+rVV10", "starting_structure": "a calculated one, made by putting other elements into a structure from the Materials Project or the Crystallography Open Database and relaxing it with the learned potential PET-OMat"}, "ground_state": {"method": "r²SCAN+rVV10", "program": "dft", "energy_above_hull_meV_per_atom": 55, "magnetic_order": "none"}, "notes_on_the_results": {"notes": ["Without the coupling, the valence edge at Γ has three levels within 18 meV. With it, the second pair of levels there lies 37 meV lower than the first, and the third 533 meV lower. That fits one threefold level which the crystal field has split, with a split-off energy of 514 meV, though the levels' orbitals weren't examined.", "Without the coupling, the conduction edge isn't a threefold level that lies clear of the other bands, so it gets no split-off energy.", "Spins at the valence edge: the band's two branches lie 4.4 meV apart. The edge lies 0.014 Å⁻¹ from Γ, where time reversal makes them meet, and 1.1 meV higher than the band there. Near Γ they part by 2αk, with a linear coefficient α of 0.16 eV Å across [0 0 1] and next to nothing along it. The spins turn the opposite way to k as k goes round the point, in Dresselhaus's pattern. Their component along any one axis makes up at most 50% of their squared length, with each direction of k weighted by its splitting squared. Rashba's pattern makes up 0% of the spins' squared length, with the same weights.", "Spins at the conduction edge: the band's two branches lie 5.5 meV apart. The edge lies 0.014 Å⁻¹ from Γ, where time reversal makes them meet, and under 1 meV lower than the band there. Near Γ they part by 2αk, with a linear coefficient α of 0.19 eV Å across [0 0 1] and next to nothing along it. The spins turn the opposite way to k as k goes round the point, in Dresselhaus's pattern. Their component along any one axis makes up at most 50% of their squared length, with each direction of k weighted by its splitting squared. Rashba's pattern makes up 0% of the spins' squared length, with the same weights."]}, "run_times": {"this_property": ["r²SCAN single point, 2 runs (6 atoms): 6 s (36 k-points) and 8 s (200 k-points) on 4 vCPUs.", "r²SCAN single point with band energies, 2 runs (6 atoms, 36 k-points): 4 s (bands at 3 k-points) and 10 s (bands at 62 k-points) on 4 vCPUs (AMD EPYC).", "r²SCAN+SOC single point with band energies (6 atoms, 36 k-points, with a search for the band edges over many further k-points): 30 s on 16 vCPUs (Intel Xeon).", "Together these used 9.9 vCPU-minutes."]}}